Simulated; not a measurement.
{"property": "capture of carriers at a defect's level", "host": "monoclinic HfO₂", "formula": "HfO2", "space_group": "P2_1/c", "defect": "Ir on a site of Hf", "symbol": "Ir_Hf", "level": "(-4/-5)", "method": "Every value is calculated by DFT, and not measured, in our plane-wave PAW DFT code. Each is under its method's name: the screened hybrid HSE06; DD-r²SCAN, which is r²SCAN with a share of 1/ε∞ = 0.22 of unscreened exact exchange; the middle-range hybrid HISS; or plain r²SCAN, whose gap is too narrow. The cell has 144 sites, on r²SCAN's lattice, with one mean-value k-point and smooth cutoffs centred on 510 eV (HSE06 and HISS) and 570 eV (DD-r²SCAN and r²SCAN). Each charge's start came from a search of many sites, shapes and spins in r²SCAN and HSE06. HSE06 relaxed those starts. To find two states that a downhill path joins, one charge's structure is then given the other charge and relaxed. Each method relaxed both states at those spins, and followed each along the line through the minima, with closed shells kept unpolarised. Lower electronic states were searched for at both minima's structures, and not at the other points. The points take a looser SCF tolerance than the default, which moved a test's energy by under 0.2 meV. Where the carrier leaves its orbital on the defect, the difference of the two curves is extended as a straight line. Levels have Kumagai and Oba's correction (Phys. Rev. B 89, 195205), and count from that method's own band edges. The ions beyond the cell are added, as a second vibration that a point charge displaces, to the relaxation energies, Huang–Rhys factors, light, barriers and cross-sections. Cross-sections follow Alkauskas, Yan and Van de Walle (Phys. Rev. B 90, 075202), on each method's anharmonic curves. All take HSE06's electron–phonon coupling with the bands within 26 meV of the edge, uncorrected for the cell's charge, and a point charge's Sommerfeld factor at HSE06's harmonic mean mass. That analysis is by our own code. There is no spin–orbit coupling, dispersion term, vibrational entropy or narrowing of the gap by vibrations.", "lab_check": {"result": "This kind missed most of the marks that were set before it was compared with measurements. Only its levels passed. The figures are HSE06's, mostly for Si, Ge and GaN, and no gate oxide or silicon nitride was checked.", "levels": "Passed in HSE06 and DD-r²SCAN, and missed in the other two. 55 of 57 were found, and missed by 0.13 eV on average (10% of the gap), and by up to 0.67. DD-r²SCAN's missed by 0.13, HISS's by 0.18 and r²SCAN's by 0.28. Differences within a host missed by 0.14 eV, which is 90% of their mean size, though those over 0.2 eV had the right sign in 93% of pairs. The only three in oxides (Ga₂O₃ and ZnO) were all about 0.4 eV too shallow (34 to 71% of their depth). HSE06's gaps of GaN and AlN are 8% too narrow, and the other hybrids' 5 to 16% too wide. Oxides' gaps may be further off.", "relaxation_energies": "Missed. 20 were too large by 0.17 eV on average (53% of the measured mean), as an offset and not a factor, and the other hybrids' were larger still. In GaN about 0.07 eV of that comes from how the measured ones are defined. Changes within a host were good to 28%, and those over 0.1 eV had the right sign in 96% of pairs. Ten phonon energies were 37% too low, largely as they leave out the ions beyond the cell.", "light": "Missed. All 16 energies were too low, by 0.45 eV on average (17%; DD-r²SCAN's missed by 12% and HISS's by 11%) and by up to 1.3 in ZnO, though changes over 0.2 eV within a host all had the right sign. Ten widths in GaN were within 11% on average, but their order was unreliable.", "cross_sections": "Missed badly. 30 of 44 got a value. The 16 that release under three times their relaxation energy were off by a median factor of 10, and by up to 10⁵. The other 14 were off by a median factor of about 6,000, and by up to 10¹⁰ or more, nearly all too low, as were all 7 at attractive centres.", "barriers": "Missed. The cross-sections' own had a value for only 11, which missed by 0.02 eV on average, or as much as their size. Of the 16 classical barriers on the curves, 8 were under 0.1 eV, and the rest were 0.12 to 2.3 eV. So a high barrier or a small cross-section here doesn't show that the real capture is slow."}, "known_error": "A random sample, of 69 levels of 25 defects, was repeated in HSE06 in a cell about twice as large, at one k-point. In gaps over 2 eV the levels moved by 0.3% of the gap on average, the relaxation energies by 1.5% of their mean and the barriers by 5% of theirs. In narrower gaps those were 1.3%, 7% and 27%, the last mostly in a few cases. Cross-sections typically moved under twofold, but at worst by over 10⁵ (in Ge). By the later, fuller set of those repeats, about one in nine distances between the minima, and one in seven Huang–Rhys factors, moved by 10% or more. Searching 26 crossings in all coordinates changed their barriers by about 20% of their mean, and lowered 5 by over 0.1 eV. In a small cell, VASP's HSE06 repeated 172 sums of the two relaxation energies to 0.3% of their mean in the wider gaps, and to 0.5% in the narrower. In one more it ended in another electronic state, and was 55% higher. A barrier that rests on an extended curve is rough. Searching 47 defects again, with three times the random moves, found a state that was over 0.1 eV lower at 5 of their 154 stable charges (3%), all in oxides.", "definitions": "Q is the mass-weighted distance along the straight line from the higher charge's minimum (x = 0) to the lower's (x = 1). A charge's relaxation energy is its energy at the other's structure above its own minimum. Its phonon energy is from the cell's curvature along Q about that minimum, and its Huang–Rhys factor counts the phonons in its relaxation. A barrier on the curves is the least classical energy at which the two states meet, with the carrier at its band's edge. Tunnelling or a crossing off the line can make a real activation energy far lower, and a repulsive centre's field adds to it. Marcus's is (released − λ)²/4λ, for the mean relaxation energy λ, where the two are within twofold. A capture is inverted if it releases more than the final charge's relaxation energy. Light's energies are vertical ones, between the level and that band's edge. They're given where they lie in the gap and both charges keep the carrier on the defect, and don't show that it glows. A width is at half height, for a Gaussian. It takes one vibration along the line for all those in the cell, and so is narrower than they would give wherever soft and stiff ones both take part. A cross-section is for direct capture by many phonons alone, into one final structure, and is the coefficient over √(3kT/m), with the density-of-states mass. It leaves out capture through excited or hydrogen-like states, other vibrations, Auger capture and light, so a real one can be far larger. The carrier is taken to be in its band, though many oxides trap holes by themselves. A host's atom between the sites, with an empty site beside it, has sometimes just swung aside by about 1 Å, with its bonds whole. A small v is a vacancy.", "notes_with_values_in_HSE06_unless_they_name_another_method": ["In this host HSE06 traps a hole with no defect, about 0.11 eV from its band's edge. So a defect binds one only by as much as its level is deeper than that.", "Some of these results are doubtful; see the notes after them."], "band_gap_eV": {"HSE06": 5.72, "DD-r²SCAN": 6.58, "HISS": 6.58, "r²SCAN": 4.59}, "level_above_valence_band_eV": {"HSE06": 4.5, "DD-r²SCAN": 5.02, "HISS": 5.28, "r²SCAN": 3.7}, "distance_between_the_minima_u½Å": {"HSE06": 3.72, "DD-r²SCAN": 3.63, "HISS": 3.51, "r²SCAN": 5.99}, "longest_move_of_an_atom_Å": {"HSE06": 0.17, "DD-r²SCAN": 0.17, "HISS": 0.16, "r²SCAN": 0.53}, "part_of_each_relaxation_energy_from_ions_beyond_the_cell_eV": 0.28, "states": [{"charge": -4, "net_spin_μB": 1, "structure_in_HSE06": "One O lies between the sites, with 3 Hf at 2.06 to 2.49 Å and 3 O at 2.47 to 2.66 Å. One Ir lies between the sites, with 4 O at 1.99 to 2.28 Å and 3 Hf at 2.69 to 2.82 Å. A 7-fold site of Hf is empty, 4.85 Å from the O and 1.92 Å from the Ir. A 3-fold site of O is empty, 1.16 Å from the O and 1.96 Å from the Ir. The two empty sites are 3.73 Å apart. Those two atoms are 3.05 Å apart.", "relaxation_energy_eV": {"HSE06": 1.13, "DD-r²SCAN": 1.16, "HISS": 1.17, "r²SCAN": 1.12}, "phonon_energy_meV": {"HSE06": 23, "DD-r²SCAN": 24, "HISS": 25, "r²SCAN": 18}, "Huang_Rhys_factor": {"HSE06": 40.0, "DD-r²SCAN": 40.0, "HISS": 38.0, "r²SCAN": 51.0}}, {"charge": -5, "net_spin_μB": 0, "structure_in_HSE06": "One O lies between the sites, with 3 Hf at 2.08 to 2.34 Å and 4 O at 2.44 to 2.63 Å. One Ir lies between the sites, with 4 O at 1.98 to 2.53 Å and 3 Hf at 2.56 to 2.70 Å. A 7-fold site of Hf is empty, 4.94 Å from the O and 2.06 Å from the Ir. A 3-fold site of O is empty, 1.26 Å from the O and 1.86 Å from the Ir. The two empty sites are 3.73 Å apart. Those two atoms are 3.03 Å apart.", "relaxation_energy_eV": {"HSE06": 1.09, "DD-r²SCAN": 1.12, "HISS": 1.13, "r²SCAN": 1.05}, "phonon_energy_meV": {"HSE06": 23, "DD-r²SCAN": 24, "HISS": 25, "r²SCAN": 17}, "Huang_Rhys_factor": {"HSE06": 39.0, "DD-r²SCAN": 39.0, "HISS": 38.0, "r²SCAN": 48.0}}], "electron_capture": {"reaction": "Ir_Hf(-4) + e⁻ → Ir_Hf(-5)", "centre": "repulsive", "energy_released_eV": {"HSE06": 1.22, "DD-r²SCAN": 1.56, "HISS": 1.29, "r²SCAN": 0.89}, "barrier_on_the_curves_eV": {"HSE06": 0.0, "DD-r²SCAN": 0.05, "HISS": 0.01, "r²SCAN": 0.01}, "Marcus's_barrier_eV": {"HSE06": 0.0, "DD-r²SCAN": 0.04, "HISS": 0.0, "r²SCAN": 0.01}, "emitted_light_eV": {"HSE06": 0.13, "DD-r²SCAN": 0.43, "HISS": 0.16}, "absorbed_light_that_frees_the_carrier_eV": {"HSE06": 2.35, "DD-r²SCAN": 2.71, "HISS": 2.46, "r²SCAN": 2.0}, "doubts_on_the_cross_section": "A point charge overstates the repulsion of so heavy or weakly screened a carrier.", "direct_multiphonon_cross_section_at_300_K_cm²": {"HSE06": 1.7e-21, "DD-r²SCAN": 5.1e-22, "HISS": 1.4e-21}, "its_range_among_the_hybrids_in_decades": 0.5, "in_HSE06": {"coupling_eV_per_u½Å": 0.017, "coupling_taken_at": "Ir_Hf(-5)", "Sommerfeld_factor_at_300_K": 1.7e-07, "coefficient_at_300_K_cm³_per_s": 1.6e-14, "cross_section_cm²": {"150 K": 1.7e-23, "450 K": 1.4e-20}, "its_activation_energy_near_300_K_eV": 0.15}}, "hole_capture": {"reaction": "Ir_Hf(-5) + h⁺ → Ir_Hf(-4)", "centre": "attractive", "energy_released_eV": {"HSE06": 4.5, "DD-r²SCAN": 5.02, "HISS": 5.28, "r²SCAN": 3.7}, "barrier_rests_on_an_extended_curve_in": "HSE06, DD-r²SCAN and HISS", "barrier_on_the_curves_eV": {"HSE06": "over 2.5", "DD-r²SCAN": "over 2.5", "HISS": "over 2.5", "r²SCAN": "not found, as too few points count"}, "Marcus's_barrier_eV": {"HSE06": "over 2.5", "DD-r²SCAN": "over 2.5", "HISS": "over 2.5", "r²SCAN": 1.58}, "emitted_light_eV": {"HSE06": 3.37, "DD-r²SCAN": 3.87, "HISS": 4.11, "r²SCAN": 2.58}, "its_width_at_0_K_eV": {"HSE06": 0.48, "DD-r²SCAN": 0.49, "HISS": 0.5, "r²SCAN": 0.43}, "absorbed_light_that_frees_the_carrier_eV": {"HSE06": 5.59, "DD-r²SCAN": 6.15, "HISS": 6.41}, "doubts_on_the_cross_section": "In HSE06 the capture releases over three times its relaxation energy, where one vibration gives far too little, and other routes usually take over. The coupling along the line is very weak, as it is where symmetry forbids it, so other vibrations, or a band just past the edge, may carry the capture. An attractive centre often captures much faster through its hydrogen-like states.", "direct_multiphonon_cross_section_at_300_K_cm²": {"HSE06": "under 1e-24", "DD-r²SCAN": "under 1e-24", "HISS": "under 1e-24"}, "in_HSE06": {"coupling_eV_per_u½Å": 0.0019, "coupling_taken_at": "Ir_Hf(-4)", "Sommerfeld_factor_at_300_K": 75.0}}, "agreement_between_methods": {"the_level_lies": {"in the gap's upper half": "HSE06, DD-r²SCAN, HISS and r²SCAN"}, "the_lower_barrier_on_the_curves_is": {"the electron's": "HSE06, DD-r²SCAN and HISS"}, "the_electron's_capture_is": {"inverted": "HSE06, DD-r²SCAN and HISS", "not inverted": "r²SCAN"}, "the_hole's_capture_is": {"inverted": "HSE06, DD-r²SCAN, HISS and r²SCAN"}, "range_of_λ_among_the_hybrids_as_percent_of_its_mean": 3}, "atoms_in_HSE06": {"orbital_that_takes_the_carrier": "By Löwdin's projections at x = 0.5 and one k-point, which can make like atoms differ, it has 67% on Ir1 (mostly d), 9% on O5 (mostly p) and 5% on Hf2 (mostly d), and 2% on the half of the atoms that is furthest from the defect.", "bonds_and_near_distances_that_change_most_Å_from_-4_to_-5": ["O5–Ir1 2.240 → 2.533", "Hf1–O10 2.380 → 2.575", "Hf4–O1 2.486 → 2.336", "Hf2–Ir1 2.689 → 2.559", "Hf1–Ir1 2.821 → 2.705", "Hf3–Ir1 2.786 → 2.670"], "columns": "atom | place at x = 0, in Å from the defect's middle | move to x = 1, in Å | moments at x = 0 and 1, in μB | Bader charges likewise", "nearest_atoms": ["O1 | 1.07 -1.21 -1.57 | 0.03 0.01 -0.11 | 0.00 0.00 | -1.36 -1.37", "Ir1 | -0.21 0.71 0.42 | 0.17 -0.02 -0.02 | 0.71 0.00 | 0.12 -0.26", "Hf1 | -0.84 -1.69 -0.93 | 0.04 0.10 0.07 | 0.01 0.00 | 2.64 2.58", "Hf2 | 1.81 0.70 -1.35 | 0.04 0.01 0.02 | 0.03 0.00 | 2.62 2.56", "O2 | 0.13 -0.10 2.21 | -0.01 -0.01 0.00 | 0.01 0.00 | -1.23 -1.23", "O3 | -0.39 2.90 1.05 | -0.02 -0.03 -0.02 | 0.03 0.00 | -1.28 -1.29", "Hf3 | 1.43 -1.36 1.30 | 0.03 0.04 0.00 | 0.01 0.00 | 2.63 2.58", "O4 | 0.00 1.72 -1.49 | 0.03 0.00 0.00 | 0.00 0.00 | -1.33 -1.34", "O5 | -2.17 -0.34 0.16 | -0.14 -0.05 -0.02 | 0.10 0.00 | -1.31 -1.34", "O6 | -0.76 1.90 3.88 | 0.01 0.01 -0.01 | 0.00 0.00 | -1.29 -1.29", "O7 | -2.72 -0.47 3.00 | -0.02 -0.01 0.00 | 0.00 0.00 | -1.34 -1.34", "O8 | -3.26 2.47 2.88 | 0.00 -0.01 0.00 | 0.00 0.00 | -1.37 -1.37", "O9 | 1.21 0.41 -3.44 | 0.03 0.04 -0.04 | 0.00 0.00 | -1.36 -1.36", "Hf4 | 2.16 -1.36 -3.80 | -0.03 0.01 0.03 | 0.00 0.00 | 2.76 2.75", "O10 | -2.20 -2.81 -2.53 | -0.06 -0.04 -0.04 | 0.00 0.00 | -1.41 -1.41"]}, "curves_in_HSE06": {"columns": "x | Q in u½Å | the cell's energy in eV above its own minimum, of Ir_Hf(-4) | of Ir_Hf(-5). Brackets mark a point that the curve leaves out, as one charge's electrons are changing their state there or before it, and a dash one that wasn't obtained.", "points": ["-1.55 | -5.76 | 2.625 | (4.856)", "-1.17 | -4.36 | 1.423 | (3.608)", "-0.79 | -2.95 | 0.619 | 2.500", "-0.40 | -1.48 | 0.150 | 1.549", "0.00 | 0.00 | 0.000 | 0.806", "0.25 | 0.93 | 0.055 | 0.459", "0.50 | 1.86 | 0.217 | 0.207", "0.75 | 2.79 | 0.483 | 0.052", "1.00 | 3.72 | 0.850 | 0.000", "1.41 | 5.24 | 1.668 | 0.147", "1.82 | 6.77 | (2.732) | 0.610", "2.23 | 8.30 | – | 1.411", "2.66 | 9.87 | – | 2.612"]}, "host_crystal": {"primitive_cell_Å": ["5.1136 0.0000 -0.0068", "0.0000 5.1816 0.0000", "-0.8647 0.0000 5.2237"], "supercell_matrix": [[-1, 2, -1], [1, 2, 1], [2, -1, -1]], "nearest_image_Å": 12.4, "means_over_directions_in_r²SCAN": {"optical_permittivity": 4.55, "static_permittivity": 17.6, "mean_longitudinal_optical_phonon_meV": 83}, "masses_of_one_band_and_valley_in_HSE06": {"electron": {"density_of_states": 1.6, "harmonic_mean": 1.3}, "hole": {"density_of_states": 3.1, "harmonic_mean": 2.7}}}, "notes_on_the_results": {"notes_with_values_in_HSE06_unless_they_name_another_method": ["This Ir_Hf(-4) lies 0.66 eV above the lowest that was found at that charge, and so is metastable. The level between the two charges' lowest states is at 5.16 eV from the valence band's edge.", "In Ir_Hf(-4), Ir has left its site.", "Ir_Hf(-4) is never the lowest charge (a negative U), by at least 0.26 eV: -3 and -5 are equal at 5.42 eV from the valence band's edge.", "In Ir_Hf(-5), Ir has left its site.", "In DD-r²SCAN and HISS the charge correction of Ir_Hf(-5) is large or fits poorly, so the level is less sure.", "In r²SCAN an atom ended over 0.25 Å from its start, so the values are for another structure than HSE06's."]}, "run_times": ["HSE06 relaxation and search for lower electronic states in our DFT code, 4 runs (144 atoms): 31 to 46 s each on one H200.", "HSE06 in our DFT code: both charges' relaxations, the points of both curves, and the searches for lower electronic states (144 atoms): 283 s on one H200.", "HSE06 relaxation of the perfect supercell, and band edges in the primitive cell, in our DFT code (144 atoms): 19 s on one H200.", "HSE06 electron–phonon couplings with the band edges in our DFT code (144 atoms): 168 s on one H200.", "DD-r²SCAN in our DFT code: both charges' relaxations, the points of both curves, and the searches for lower electronic states (144 atoms): 356 s on one H200.", "DD-r²SCAN relaxation of the perfect supercell, and band edges in the primitive cell, in our DFT code (144 atoms): 26 s on one H200.", "HISS in our DFT code: both charges' relaxations, the points of both curves, and the searches for lower electronic states (144 atoms): 346 s on one H200.", "HISS relaxation of the perfect supercell, and band edges in the primitive cell, in our DFT code (144 atoms): 49 s on one H200.", "r²SCAN in our DFT code: both charges' relaxations, the points of both curves, and the searches for lower electronic states (144 atoms): 1,117 s on 32 vCPUs (AMD EPYC).", "r²SCAN relaxation of the perfect supercell, and band edges in the primitive cell, in our DFT code (144 atoms): 21 s on 32 vCPUs (AMD EPYC)."]}